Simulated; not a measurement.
{"formula": "TlCeP2S7", "space_group": "P2_1/c", "property": "Bader charges", "method": {"name": "r²SCAN+rVV10, with Bader's analysis of the density", "program": "our DFT code", "known_error": "In our tests on over 100 crystals, our DFT code's and VASP's mean charges of an element differed by 0.01 e in the median, and by about 0.3 e at most, in perchlorates, where our DFT code's match a calculation with all the electrons."}, "notes": ["Sites are numbered by element in the order of the structure's list, and are given only where an element's atoms differ by 0.05 e or more.", "A Bader charge is not an oxidation state: in a salt it's usually smaller, and in an alloy it also counts how the atoms share the space.", "Our own script averages the atoms' charges, and gives any maximum of the density on a bond between two like atoms of a non-metal or metalloid to those atoms.", "The values leave out spin–orbit coupling.", "The remaining notes are on the crystal's structure and ground state.", "r²SCAN leaves the 4f electron of trivalent Ce at the Fermi level, which can make an insulator a metal. A partly filled 4f shell has several states in r²SCAN, and a calculation can end in one that is up to 0.1 eV per atom above the lowest.", "r²SCAN+rVV10 can choose the wrong magnetic order, or give one to a crystal that really has none."], "caution": "The crystal's structure or ground state is in some doubt; see the notes after the results.", "structure": {"cell": {"a": 9.665, "b": 12.256, "c": 9.06, "beta": 90.39}, "sites": [["Tl", "4e", 0.104, 0.19, 0.1265], ["Ce", "4e", 0.3552, 0.6433, 0.6097], ["P", "4e", 0.2212, 0.5983, 0.9777], ["P", "4e", 0.3106, 0.0384, 0.8008], ["S", "4e", 0.1213, 0.7041, 0.1104], ["S", "4e", 0.1255, 0.5541, 0.79], ["S", "4e", 0.1585, 0.5223, 0.4284], ["S", "4e", 0.2457, 0.0577, 0.5778], ["S", "4e", 0.3491, 0.1961, 0.8543], ["S", "4e", 0.4101, 0.6626, 0.932], ["S", "4e", 0.4787, 0.5603, 0.3178]], "relaxed_in": "r²SCAN+rVV10", "starting_structure": "a calculated one from the Materials Project"}, "values": {"mean_charges_e": {"Tl": 0.7, "Ce": 1.92, "P": 1.63, "S": -0.84}, "charges_of_unlike_sites_e": {"P1": 1.65, "P2": 1.6, "S1": -0.88, "S2": -0.88, "S3": -0.89, "S4": -0.6, "S5": -0.85, "S6": -0.89, "S7": -0.88}, "mean_basin_volumes_Å3": {"Tl": 31.0, "Ce": 20.0, "P": 10.0, "S": 28.2}}, "ground_state": {"method": "r²SCAN+rVV10", "program": "our DFT code", "energy_above_hull_meV_per_atom": 0, "magnetic_order": "ferromagnetic", "kind_of_order_is_decided_in_this_method": false}, "notes_on_the_results": {"notes": ["The remaining notes are on the crystal's structure and ground state.", "The magnetic order is undecided, since the lowest states are too close to rank with confidence.", "Beside the open 4f shell of trivalent Ce, the gap in r²SCAN+rVV10 usually opens at the 4f levels, and one of this size was typically a third of HSE06's in our tests."]}, "run_times": {"this_property": ["Our DFT code, r²SCAN+rVV10 single point with Bader charges (44 atoms, 32 k-points, spin-polarised): 29 min on 16 vCPUs (AMD EPYC)."]}}